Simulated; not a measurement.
{"formula": "C8H20S2Si2", "space_group": "P-1", "property": "spin–orbit splittings at the band edges", "method": {"name": "r²SCAN with spin–orbit coupling", "program": "dft", "known_error": "In our tests on 11 semiconductors with no atom heavier than tellurium, r²SCAN's split-off energies were typically 5% under the measured ones (in Carrier and Wei, arXiv:cond-mat/0403409), while its gaps are usually too narrow, and its spin splittings have had only one test against measurement (Sakano et al., arXiv:1205.3005)."}, "notes": ["The bands, and so the gap, were made self-consistent with spin–orbit coupling, with no atom moved.", "The crystal has an inversion, which with time reversal keeps every level twofold, so no band's spins are split.", "Coordinates of k are in the reciprocal axes of the conventional cell.", "The remaining notes are on the crystal's structure and ground state.", "In a crystal of molecules, the gap in r²SCAN+rVV10 was typically 35 to 45% narrower than by G₀W₀ in our tests."], "values": {"r²SCAN_gap_without_the_coupling_eV": 4.49, "r²SCAN_gap_with_the_coupling_eV": 4.48, "valence_top_at": "zone-boundary point k = (0.5, 0, −0.5)", "conduction_bottom_at": "near k = (0.42, −0.33, 0.42)", "valence_spin_splitting_meV": 0, "valence_spin_splitting_coefficient_α_eV_Å": 0, "conduction_spin_splitting_meV": 0, "conduction_spin_splitting_coefficient_α_eV_Å": 0}, "structure": {"cell": {"a": 6.534, "b": 9.775, "c": 10.569, "alpha": 98.57, "beta": 96.42, "gamma": 105.78}, "sites": [["Si", "2i", 0.1424, 0.4202, 0.2482], ["Si", "2i", 0.2412, 0.0051, 0.7523], ["C", "2i", 0.1105, 0.876, 0.595], ["C", "2i", 0.1328, 0.1634, 0.7786], ["C", "2i", 0.1614, 0.626, 0.7773], ["C", "2i", 0.2112, 0.9195, 0.901], ["C", "2i", 0.2418, 0.5777, 0.3856], ["C", "2i", 0.2519, 0.2719, 0.2954], ["C", "2i", 0.2393, 0.4634, 0.0955], ["C", "2i", 0.4687, 0.9324, 0.2641], ["H", "2i", 0.0322, 0.8651, 0.201], ["H", "2i", 0.0474, 0.894, 0.9239], ["H", "2i", 0.1445, 0.9418, 0.5198], ["H", "2i", 0.1377, 0.2175, 0.6951], ["H", "2i", 0.1962, 0.5284, 0.8016], ["H", "2i", 0.195, 0.7942, 0.5779], ["H", "2i", 0.2361, 0.2415, 0.8618], ["H", "2i", 0.173, 0.6647, 0.3684], ["H", "2i", 0.1956, 0.5438, 0.475], ["H", "2i", 0.2235, 0.6417, 0.687], ["H", "2i", 0.1506, 0.3782, 0.0132], ["H", "2i", 0.216, 0.5653, 0.0757], ["H", "2i", 0.2322, 0.182, 0.2157], ["H", "2i", 0.3107, 1.003, 0.9826], ["H", "2i", 0.4175, 0.6211, 0.4002], ["H", "2i", 0.3759, 0.8502, 0.1807], ["H", "2i", 0.4265, 0.3225, 0.3216], ["H", "2i", 0.4108, 0.4729, 0.1], ["H", "2i", 0.398, 0.0218, 0.2744], ["H", "2i", 0.4525, 0.8846, 0.3511], ["S", "2i", 0.1783, 0.2064, 0.4405], ["S", "2i", 0.3177, 0.7676, 0.9111]], "relaxed_in": "r²SCAN+rVV10", "starting_structure": "a measured one from the Crystallography Open Database"}, "ground_state": {"method": "r²SCAN+rVV10", "program": "dft", "energy_above_hull_meV_per_atom": 124, "magnetic_order": "none"}, "notes_on_the_results": {"notes": ["Without the coupling, neither edge is a threefold level that lies clear of the other bands, so no split-off energy is given."]}, "run_times": {"this_property": ["r²SCAN single point, 2 runs (64 atoms): 6 s (16 k-points) and 17 s (72 k-points) on 16 vCPUs (AMD EPYC).", "r²SCAN single point with band energies, 3 runs (64 atoms, 16 k-points): from 16 s (bands at 30 k-points) to 22 s (bands at 87 k-points) on 16 vCPUs, summing to 55 s.", "r²SCAN+SOC single point with band energies (64 atoms, 16 k-points, with a search for the band edges over many further k-points): 30 s on 16 vCPUs (AMD EPYC).", "Together these used 29 vCPU-minutes."]}}